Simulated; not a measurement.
{"formula": "Cd4As2Br3", "space_group": "Pa-3", "property": "relaxed structure and ground state", "method": {"name": "rVV10", "program": "VASP 6.6.1", "in_general": "The crystal is relaxed with density functional theory in VASP, a plane-wave PAW code, using rVV10, a nonlocal van der Waals functional, with spin. DFT starts from a learned potential's guess (PET-MAD or PET-OMat) where that lies near the starting structure, and from the starting structure too where the guess goes far. A few collinear magnetic orders are tried wherever a moment survives, and the relaxation keeps the starting symmetry unless such an order lowers it. All this is at 0 K, for perfectly ordered crystals, without zero-point energy, spin–orbit coupling or a Hubbard U. VASP gives the energies, forces and stresses, and our own optimiser moves the atoms and the cell, with the stress corrected for the finite cutoff."}, "structure": {"cell": {"a": 12.844}, "sites": [["Cd", "8c", 0.2192, 0.2192, 0.2192], ["Cd", "24d", 0.0132, 0.7486, 0.4763], ["As", "8c", 0.1014, 0.1014, 0.1014], ["As", "8c", 0.445, 0.445, 0.445], ["Br", "24d", 0.0664, 0.7397, 0.6906]], "relaxed_in": "rVV10", "starting_structure": "a measured one from the Crystallography Open Database", "before_relaxation": {"space_group": "Pa-3", "cell": {"a": 12.625}, "sites": [["Cd", "8c", 0.2197, 0.2197, 0.2197], ["Cd", "24d", 0.0124, 0.7491, 0.4737], ["As", "8c", 0.1024, 0.1024, 0.1024], ["As", "8c", 0.4452, 0.4452, 0.4452], ["Br", "24d", 0.0683, 0.738, 0.6875]]}}, "values": {"volume_Å3_per_atom": 29.43, "density_g_per_cm3": 5.26, "formation_energy_eV_per_atom": -0.494, "band_gap_eV": 0.73, "least_direct_gap_eV": 0.73, "magnetic_order": "none"}, "measured": ["Measured at 150 K: a = 12.625 Å (Kars et al., Acta Crystallographica E, 2014; COD 2239407). The relaxed volume is 5.3% larger. In the measured cell, the relaxed fractional coordinates put every atom within 0.06 Å of its measured place."], "notes_on_the_results": {"notes": ["Relaxed Cd₄As₂Br₃: space group Pa-3, 72 atoms in the primitive cell, 29.43 Å³ per atom, 5.26 g/cm³", "Neighbours: Cd1 has 1 As at 2.62 Å and 3 Br at 2.83 Å [CdAsBr₃, with angles of 88 and 127°]. Cd2 has 2 As at 2.60 and 2.61 Å and 2 Br at 2.84 and 3.05 Å [CdAs₂Br₂, with angles of 86 to 140°]. As1 has 4 Cd (3 at 2.60 and 1 at 2.62 Å). As2 has 1 As at 2.45 Å and 3 Cd at 2.61 Å. Br has 3 Cd (1 at 2.83, 1 at 2.84 and 1 at 3.05 Å). The shortest Cd–Cd distance is 3.92 Å.", "Formation energy: −0.494 eV per atom, from hcp Cd (space group P6_3/mmc), grey As (space group R-3m) and solid Br₂ (space group Cmce).", "Magnetism: no moments survive from a start with parallel spins.", "Band gap (rVV10): 0.73 eV, direct, at Γ."]}, "run_times": {"this_calculation": ["The learned potential PET-MAD, first guess at the structure, which DFT may not use (72 atoms): 17 s on 4 vCPUs (AMD EPYC).", "VASP, rVV10 single point, 3 runs (72 atoms): from 14 min (4 k-points, spin-polarised, light settings) to 21 min (16 k-points) on 32 vCPUs (AMD EPYC), summing to 52 min.", "The learned potential PET-OMat, finite-difference Hessian to precondition DFT's relaxation (72 atoms): 11 s on 4 vCPUs (AMD EPYC).", "VASP, rVV10 relaxation (72 atoms, 4 k-points, 4 steps): 32 min on 32 vCPUs (Intel Xeon).", "VASP, rVV10 single point with band energies (72 atoms, 3×3×3 k-mesh, bands at 20 k-points): 78 min on 32 vCPUs (Intel Xeon).", "Together these used 87 vCPU-hours."]}}